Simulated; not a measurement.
{"formula": "InNpVCl6", "space_group": "P-31c", "property": "Mössbauer parameters", "of": {"nucleus": "237Np"}, "method": {"name": "r²SCAN", "program": "dft", "known_error": "In our tests its isomer shifts missed 6 measured ones by 6 mm/s on average, of a range of 92."}, "notes": ["The parameters are for atoms at rest. They are calculated with harder PAW data than usual. Velocities are for the γ ray of 59.54 keV. They are calculated without the U, on the structure and in the magnetic order that r²SCAN+U gave. The coupling is eQVzz, for the ground level's tabulated quadrupole moment Q of +3886 mb (Stone, IAEA, INDC(NDS)-0833, 2021).", "The isomer shift is against NpAl₂, from the density at the nucleus by a straight line that is fitted to the measured shifts of 6 sites. So few sites, of which only one is in a metal, make the known error itself unsure. The one of Np(VI) was missed by 16 mm/s when it was left out of the fit. We haven't compared this nucleus's calculated couplings with measured ones.", "Spin–orbit coupling is left out, which can move the gradients at and beside In and Np. In our tests it moved some heavy elements' by next to nothing, and Bi's in Bi₂Se₃ by over half.", "The gradients are those of the magnetic state, whose order, uneven filling of the orbitals or slight distortion can give a site a gradient or an asymmetry that the structure's symmetry forbids.", "The remaining notes are on the crystal's structure and ground state.", "The ground state's moments on neptunium are the spins alone, without the orbital moments that spin–orbit coupling brings. The real moments on neptunium, and their order, may be quite different, or they may vanish.", "In our tests on five chlorides and bromides, the gap in r²SCAN with a U was up to 1.5 eV too narrow.", "r²SCAN+U can choose the wrong magnetic order, or give one to a crystal that really has none."], "caution": "The crystal's structure or ground state is in some doubt; see the notes after the results.", "values": {"sites": {"Np": {"isomer_shift_mm_per_s": 29, "quadrupole_coupling_mm_per_s": null}}}, "structure": {"cell": {"a": 6.864, "c": 13.742}, "sites": [["In", "2b", 0, 0, 0], ["Np", "2c", "1/3", "2/3", 0.25], ["V", "2d", "2/3", "1/3", 0.25], ["Cl", "12i", 0.028, 0.3774, 0.6435]], "relaxed_in": "r²SCAN+U (U = 1 eV on Np and 1 eV on V)", "starting_structure": "a calculated one from the Alexandria database"}, "ground_state": {"method": "r²SCAN+U", "program": "dft", "energy_above_hull_meV_per_atom": 60, "magnetic_order": "antiferromagnetic", "kind_of_order_is_decided_in_this_method": false}, "notes_on_the_results": {"notes": ["At Np the calculation gives a quadrupole coupling eQVzz of +33.14 mm/s, from Vzz = +16.9 along c and η = 0, with Vzz in 10²¹ V/m².", "No quadrupole coupling is given as a value, since the f shell may be partly filled, and this calculation can't be relied on for which of its orbitals are filled.", "No hyperfine field is given, since at Np it usually comes mostly from the 5f electrons' orbital moment, which needs spin–orbit coupling.", "The remaining notes are on the crystal's structure and ground state.", "The magnetic order is undecided, since the lowest states are too close to rank with confidence.", "The gap depends on the order: in r²SCAN+U and on the same k-points, another state, with a net moment of 1.0 μB per formula unit, has a gap that is 0.10 eV narrower.", "The electrons with a U may settle in several states, and this is the lowest that a search found in this cell."]}, "run_times": {"this_property": ["r²SCAN single point (18 atoms, 32 k-points, spin-polarised): 2.0 min on 4 vCPUs (Intel Xeon).", "r²SCAN single point (18 atoms, 75 k-points, spin-polarised): 54 s on 16 vCPUs (Intel Xeon).", "r²SCAN single point with electric field gradients (18 atoms, 75 k-points, spin-polarised, 800 eV cutoff): 1.9 min on 16 vCPUs (AMD EPYC).", "Together these used 53 vCPU-minutes."]}}